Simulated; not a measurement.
{"formula": "AgCuCr2O4", "space_group": "P-6m2", "property": "a calculation that gave no result", "of": {"calculation": "magnetocrystalline anisotropy", "settings": {"functional": "r2SCAN", "self-consistent": false}}, "method": {"name": "magnetocrystalline anisotropy, for the crystal as relaxed in r²SCAN+U (U = 1 eV on Cr)", "program": "dft"}, "notes": ["The remaining notes are on the crystal's structure and ground state.", "In our tests on oxides, the gap in r²SCAN with a U missed measured ones by 0.5 eV on average, and was about as often too wide as too narrow.", "r²SCAN+U can choose the wrong magnetic order, or give one to a crystal that really has none."], "caution": "The crystal's structure or ground state is in some doubt; see the notes after the results.", "structure": {"cell": {"a": 2.978, "c": 11.902}, "sites": [["Ag", "1a", 0, 0, 0], ["Cu", "1d", "1/3", "2/3", 0.5], ["Cr", "2i", "2/3", "1/3", 0.2608], ["O", "2g", 0, 0, 0.1763], ["O", "2h", "1/3", "2/3", 0.3457]], "relaxed_in": "r²SCAN+U (U = 1 eV on Cr)", "starting_structure": "a calculated one from the Open Quantum Materials Database"}, "ground_state": {"method": "r²SCAN+U", "program": "dft", "energy_above_hull_meV_per_atom": 0, "magnetic_order": "antiferromagnetic"}, "notes_on_the_results": {"notes": ["The anisotropy is not settled, since the spins' response to spin–orbit coupling comes out unstable. An unstable response may be the method's fault, or the calculated collinear order may be no minimum.", "The remaining notes are on the crystal's structure and ground state.", "In its magnetic order, a distortion strains the crystal by up to 0.3% and shifts atoms by up to 0.01 Å, which is averaged out in the structure that is given."]}, "run_times": {"this_calculation": ["r²SCAN single point with force-theorem magnetic anisotropy, stopped by an error, 3 runs (32 atoms, 32 k-points, spin-polarised): 1.9 to 3.2 min each on 16 vCPUs (AMD EPYC), summing to 7.3 min."]}}